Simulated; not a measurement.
{"material": "amorphous Nb₂Zr₂O₉ on 4H-SiC", "family": "amorphous insulators on GaN and silicon carbide", "design": {"channel": "4H-SiC", "host": "Zr", "guest": "Nb", "share": 0.5, "nitrogen": 0}, "what": "one cell of amorphous Nb₂Zr₂O₉", "formula": "Nb16Zr16O72", "method": "Quenched from the melt with the learned potential PET-MAD, which also gave the vibrations, and relaxed with its cell in r²SCAN (our DFT code). The gap with vibrations is from one snapshot, so its difference from the gap at rest is noisy. A gap is at Γ. It passes over one filled level for every 20 anions, and up to as many empty ones that are spread over fewer than ten atoms. The number of empty levels that are passed over is 1 in r²SCAN, 1 in HSE06, and in dielectric-dependent PBE0 1 at rest and 3 in the snapshot. So those four gaps may not all end on the same level. With 1 empty level passed over in each, and the same filled ones, the gaps would be 3.86, 4.90, 5.47 and 4.72 eV. Our DFT code is version 0.2.0, and VASP is version 6.6.1, in our patched build r10. PET-MAD gives forces in two ways, as the gradient of its energy and by a quicker direct prediction, which needn't agree with it. This cell was quenched with the gradient, and the glasses in the method's own check against measurements with the direct forces. The optical permittivity is from r²SCAN in VASP.", "check_against_measurements": {"summary": "Barriers for holes were compared with 18 photoemission values from three groups, mostly of simple oxides on GaN. A change of insulator within one group's values was 0.63 eV off, against 1.03 eV for predicting no change, but among the metal oxides alone it was hardly better than predicting no change. Barriers for electrons failed the same check (1.6 eV off, no better than no change), and oxynitrides, the interface's own dipole and the other properties are unchecked.", "properties": {"barrier for holes": {"bar": "missed, with an error in a change of 0.63 eV, where 0.5 was allowed and predicting no change gives 1.03", "least_change_taken_as_resolved": "0.65 eV"}}, "failed": {"barrier for electrons": "an error in a change of 1.63 eV, against a bar of 0.50 and 1.60 for predicting no change"}}, "known_limit": "Against 12 measured cases on GaN and SiC, ten of this method's conduction edges were within about 0.8 eV, as often high as low. MgO's was about 3 eV too low, and that of an oxide of Al and Ti 1.5 eV too high. So a change in the barrier for electrons between insulators was no better than predicting none.", "caveats": ["By our own rule, a cell is partly crystallised if its cations' strongest Bragg peak is over half a perfect crystal's. Glassy ones have 0.15 to 0.4 of it, and some lie between.", "The hybrid's gaps of these glasses can miss those of real films by about 2 eV either way. Silica's is 9.9 eV against a measured 8.9 (Afanas'ev and Stesmans, 2000), and MgO's barriers on GaN are 2.3 eV for holes and 0.1 for electrons, against a measured 1.2 and 2.8 (Supardan and colleagues, 2019)."], "quench_ps": 14.1, "partly_crystallised": false, "density_g_cm3": 4.551, "optical_permittivity_zz": 4.374, "gap_ev": {"r2scan": 3.864, "hse06": 4.895, "dielectric_dependent_pbe0": 5.47, "dielectric_dependent_pbe0_with_vibrations": 5.074}, "cations": {"Nb": {"anions_around": 5.5, "median_bond_angstrom": 1.931}, "Zr": {"anions_around": 6.375, "median_bond_angstrom": 2.128}}, "largest_force_left_ev_angstrom": 0.031, "structure_from_learned_potential": {"lattice_angstrom": [[11.473, 0.0, 0.0], [0.0, 11.473, 0.0], [0.0, 0.0, 11.473]], "sites_fractional": [["Nb", 0.4292, 0.3736, 0.081], ["O", 0.5915, 0.8119, 0.5065], ["O", 0.7803, 0.463, 0.0915], ["Nb", 0.8668, 0.2363, 0.3294], ["O", 0.3564, 0.4603, 0.4929], ["O", 0.3118, 0.2214, 0.1645], ["O", 0.1783, 0.8145, 0.6503], ["O", 0.0032, 0.7916, 0.4303], ["O", 0.9099, 0.0858, 0.9404], ["O", 0.725, 0.2744, 0.922], ["O", 0.544, 0.4592, 0.0207], ["O", 0.2864, 0.5769, 0.7626], ["O", 0.9508, 0.4681, 0.5141], ["O", 0.3289, 0.9284, 0.0959], ["Zr", 0.9372, 0.9664, 0.4114], ["Nb", 0.0673, 0.7532, 0.9938], ["O", 0.9779, 0.3465, 0.2566], ["O", 0.0013, 0.7384, 0.8403], ["Nb", 0.5367, 0.7337, 0.8128], ["Zr", 0.1784, 0.7895, 0.4672], ["O", 0.5191, 0.617, 0.6892], ["Nb", 0.3883, 0.1856, 0.7849], ["Zr", 0.69, 0.1824, 0.0638], ["O", 0.1941, 0.8724, 0.2937], ["O", 0.577, 0.5343, 0.4924], ["O", 0.396, 0.2479, 0.9468], ["O", 0.7288, 0.3123, 0.3564], ["Zr", 0.6431, 0.1926, 0.4607], ["O", 0.2173, 0.1966, 0.3675], ["O", 0.3069, 0.4615, 0.0018], ["O", 0.8177, 0.8209, 0.9111], ["O", 0.1275, 0.6312, 0.5257], ["Zr", 0.6901, 0.9556, 0.6151], ["Nb", 0.0209, 0.4343, 0.8799], ["O", 0.875, 0.509, 0.87], ["O", 0.685, 0.7876, 0.7102], ["O", 0.9039, 0.9119, 0.2542], ["O", 0.126, 0.2467, 0.6067], ["Zr", 0.6942, 0.2502, 0.7372], ["Nb", 0.9485, 0.6307, 0.4628], ["O", 0.3735, 0.3244, 0.7046], ["Nb", 0.4686, 0.895, 0.4279], ["Zr", 0.9339, 0.0277, 0.1357], ["Zr", 0.2675, 0.9135, 0.7772], ["O", 0.0397, 0.9018, 0.0448], ["O", 0.1174, 0.0083, 0.8168], ["Nb", 0.7138, 0.9385, 0.9298], ["O", 0.4458, 0.8218, 0.282], ["O", 0.584, 0.8433, 0.9335], ["Zr", 0.1128, 0.6568, 0.712], ["Zr", 0.6971, 0.4665, 0.9306], ["Nb", 0.2969, 0.808, 0.1954], ["Zr", 0.4161, 0.087, 0.0477], ["O", 0.6048, 0.3143, 0.5847], ["O", 0.1901, 0.4139, 0.2875], ["O", 0.7594, 0.0047, 0.0782], ["O", 0.5366, 0.1522, 0.7559], ["O", 0.2162, 0.7693, 0.8753], ["O", 0.4157, 0.4538, 0.2286], ["O", 0.1025, 0.9847, 0.492], ["O", 0.7912, 0.0935, 0.3798], ["O", 0.4829, 0.2475, 0.3914], ["O", 0.9564, 0.5825, 0.3094], ["O", 0.4693, 0.053, 0.2262], ["O", 0.0714, 0.2714, 0.8511], ["O", 0.3383, 0.0426, 0.8912], ["O", 0.5719, 0.0259, 0.4864], ["Zr", 0.1269, 0.2513, 0.2241], ["O", 0.7196, 0.0175, 0.7875], ["O", 0.7498, 0.5733, 0.6651], ["O", 0.4424, 0.6622, 0.9314], ["O", 0.0973, 0.1391, 0.0763], ["O", 0.3046, 0.0754, 0.6729], ["O", 0.0096, 0.1154, 0.2855], ["O", 0.114, 0.569, 0.9038], ["O", 0.5397, 0.2485, 0.1264], ["O", 0.2207, 0.7021, 0.082], ["O", 0.8357, 0.1905, 0.1613], ["O", 0.7284, 0.1349, 0.6037], ["O", 0.273, 0.6635, 0.3343], ["O", 0.0645, 0.4634, 0.7152], ["O", 0.835, 0.9212, 0.5455], ["Nb", 0.3086, 0.5032, 0.3468], ["Zr", 0.4912, 0.4448, 0.6294], ["O", 0.4306, 0.8425, 0.7538], ["O", 0.6765, 0.6304, 0.8794], ["O", 0.9737, 0.6553, 0.0777], ["O", 0.5749, 0.0678, 0.9875], ["Nb", 0.9882, 0.3404, 0.6071], ["O", 0.8684, 0.3056, 0.7115], ["Nb", 0.6595, 0.6512, 0.5607], ["Nb", 0.059, 0.1214, 0.9145], ["Zr", 0.2045, 0.114, 0.5288], ["Nb", 0.291, 0.6041, 0.9181], ["O", 0.9457, 0.6735, 0.6467], ["O", 0.0358, 0.4036, 0.0427], ["O", 0.3525, 0.0369, 0.4297], ["O", 0.9398, 0.2404, 0.4795], ["Nb", 0.3833, 0.1558, 0.3125], ["O", 0.3536, 0.8269, 0.5086], ["O", 0.7893, 0.6719, 0.4573], ["Zr", 0.8299, 0.685, 0.7872], ["Zr", 0.9317, 0.4974, 0.156], ["O", 0.6079, 0.4043, 0.7805]]}, "structure_after_r2scan": {"lattice_angstrom": [[11.673, 0.154, -0.226], [0.154, 11.196, -0.09], [-0.226, -0.09, 11.448]], "sites_fractional": [["Nb", 0.4341, 0.3753, 0.0842], ["O", 0.5831, 0.8089, 0.5072], ["O", 0.7824, 0.4633, 0.0949], ["Nb", 0.8695, 0.2479, 0.3353], ["O", 0.3536, 0.4598, 0.4928], ["O", 0.3137, 0.2227, 0.1629], ["O", 0.1789, 0.8102, 0.6477], ["O", 0.0004, 0.7951, 0.4327], ["O", 0.9113, 0.082, 0.9364], ["O", 0.7243, 0.2679, 0.9264], ["O", 0.5509, 0.4534, 0.0262], ["O", 0.2803, 0.5701, 0.7589], ["O", 0.9449, 0.4599, 0.5079], ["O", 0.3236, 0.9329, 0.0976], ["Zr", 0.9351, 0.9765, 0.4148], ["Nb", 0.0711, 0.7518, 0.9912], ["O", 0.9775, 0.3539, 0.2651], ["O", 0.0015, 0.7342, 0.8372], ["Nb", 0.5393, 0.7317, 0.8108], ["Zr", 0.1756, 0.7902, 0.4653], ["O", 0.5198, 0.615, 0.6845], ["Nb", 0.3914, 0.1839, 0.7854], ["Zr", 0.6882, 0.1865, 0.0718], ["O", 0.1903, 0.8811, 0.2929], ["O", 0.5747, 0.5269, 0.4894], ["O", 0.4024, 0.2477, 0.9493], ["O", 0.7346, 0.3257, 0.3677], ["Zr", 0.6469, 0.1945, 0.4539], ["O", 0.2191, 0.2048, 0.3648], ["O", 0.3133, 0.463, 0.001], ["O", 0.8198, 0.8193, 0.9126], ["O", 0.1204, 0.627, 0.524], ["Zr", 0.6904, 0.9515, 0.6087], ["Nb", 0.0251, 0.4324, 0.8876], ["O", 0.8774, 0.5059, 0.8788], ["O", 0.686, 0.7839, 0.7062], ["O", 0.9102, 0.917, 0.2548], ["O", 0.1268, 0.2547, 0.6089], ["Zr", 0.6955, 0.2398, 0.7389], ["Nb", 0.9435, 0.6353, 0.4646], ["O", 0.3757, 0.3235, 0.7031], ["Nb", 0.4628, 0.8987, 0.4247], ["Zr", 0.9385, 0.0328, 0.1376], ["Zr", 0.2692, 0.9134, 0.7733], ["O", 0.0451, 0.9062, 0.041], ["O", 0.1172, 0.0016, 0.8132], ["Nb", 0.717, 0.9427, 0.9278], ["O", 0.439, 0.8117, 0.2826], ["O", 0.5906, 0.8461, 0.928], ["Zr", 0.1106, 0.654, 0.7078], ["Zr", 0.697, 0.464, 0.9327], ["Nb", 0.2916, 0.8128, 0.1967], ["Zr", 0.419, 0.0843, 0.0522], ["O", 0.603, 0.308, 0.5873], ["O", 0.1886, 0.4228, 0.279], ["O", 0.7659, 0.0098, 0.0772], ["O", 0.5353, 0.1459, 0.7524], ["O", 0.2151, 0.7676, 0.8729], ["O", 0.4147, 0.4609, 0.2304], ["O", 0.1047, 0.9873, 0.4921], ["O", 0.7879, 0.0994, 0.3688], ["O", 0.4862, 0.2578, 0.3883], ["O", 0.9482, 0.5896, 0.3088], ["O", 0.4667, 0.0456, 0.2385], ["O", 0.0694, 0.2662, 0.8538], ["O", 0.3411, 0.041, 0.8923], ["O", 0.5749, 0.0264, 0.4781], ["Zr", 0.123, 0.2574, 0.2199], ["O", 0.7196, 0.0232, 0.7856], ["O", 0.7501, 0.5644, 0.6639], ["O", 0.4461, 0.6586, 0.9229], ["O", 0.0969, 0.1378, 0.0786], ["O", 0.3007, 0.0743, 0.674], ["O", 0.0118, 0.1225, 0.2852], ["O", 0.1211, 0.5641, 0.9101], ["O", 0.5373, 0.2426, 0.1394], ["O", 0.2239, 0.7015, 0.0803], ["O", 0.8368, 0.1994, 0.1655], ["O", 0.7319, 0.1309, 0.5982], ["O", 0.2645, 0.6683, 0.3384], ["O", 0.0541, 0.4624, 0.7203], ["O", 0.8304, 0.9186, 0.5365], ["Nb", 0.3071, 0.5059, 0.3456], ["Zr", 0.4899, 0.4409, 0.6263], ["O", 0.4305, 0.842, 0.7509], ["O", 0.6801, 0.6305, 0.8781], ["O", 0.9808, 0.6579, 0.0757], ["O", 0.5764, 0.0664, 0.9942], ["Nb", 0.9816, 0.3373, 0.6099], ["O", 0.8634, 0.3012, 0.7089], ["Nb", 0.6581, 0.6451, 0.5571], ["Nb", 0.058, 0.1119, 0.9158], ["Zr", 0.2036, 0.1211, 0.5252], ["Nb", 0.295, 0.6053, 0.9136], ["O", 0.9404, 0.6722, 0.6434], ["O", 0.0407, 0.3962, 0.0519], ["O", 0.355, 0.0493, 0.4366], ["O", 0.9426, 0.2155, 0.4856], ["Nb", 0.3836, 0.1631, 0.314], ["O", 0.3494, 0.8355, 0.5044], ["O", 0.7833, 0.6698, 0.4577], ["Zr", 0.8304, 0.6795, 0.7867], ["Zr", 0.9327, 0.5026, 0.1558], ["O", 0.6086, 0.4008, 0.7833]]}, "run_times": ["r²SCAN and HSE06 on the channel's crystal in our DFT code (8 atoms): 8 s on 16 vCPUs (Intel Xeon).", "melt and quench of the insulator on the channel with PET-MAD, 10 runs (271 atoms): 832 to 1,560 s each on 16 vCPUs (AMD EPYC, Intel Xeon).", "r²SCAN relaxation of the stack in our DFT code, 10 runs (367 atoms): 268 to 632 s each on 16 vCPUs (AMD EPYC, Intel Xeon).", "melt, quench and vibrations of the glass with PET-MAD, on its energy's gradient, 6 runs (104 atoms): 2,337 to 2,603 s each on 4 vCPUs (Intel Xeon).", "r²SCAN relaxation of the glass in our DFT code, 6 runs (104 atoms): 203 to 690 s each on 16 vCPUs (AMD EPYC, Intel Xeon).", "levels of the glass in our DFT code, once with HSE06 and twice with dielectric-dependent PBE0, 6 runs (104 atoms): 228 to 450 s each on 16 vCPUs (AMD EPYC, Intel Xeon)."]}